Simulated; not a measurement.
{"formula": "Mg2TiRh2", "space_group": "Cmmm", "property": "Bader charges", "method": {"name": "r²SCAN, with Bader's analysis of the density", "program": "our DFT code", "known_error": "In our tests on over 100 crystals, our DFT code's and VASP's mean charges of an element differed by 0.01 e in the median, and by about 0.3 e at most, in perchlorates, where our DFT code's match a calculation with all the electrons."}, "notes": ["A Bader charge is not an oxidation state: in a salt it's usually smaller, and in an alloy it also counts how the atoms share the space.", "Our own script averages the atoms' charges, and gives any maximum of the density on a bond between two like atoms of a non-metal or metalloid to those atoms.", "Electrons between the atoms, as in an electride, count as an atom's unless the density has a maximum there."], "values": {"mean_charges_e": {"Mg": 1.26, "Ti": 1.52, "Rh": -2.02}, "mean_basin_volumes_Å3": {"Mg": 10.6, "Ti": 9.0, "Rh": 27.8}}, "structure": {"cell": {"a": 3.054, "b": 18.507, "c": 3.035}, "sites": [["Mg", "4i", 0, 0.1714, 0], ["Ti", "2a", 0, 0, 0], ["Rh", "4j", 0, 0.4195, 0.5]], "relaxed_in": "r²SCAN", "starting_structure": "a calculated one from the Alexandria database"}, "ground_state": {"method": "r²SCAN", "program": "our DFT code", "energy_above_hull_meV_per_atom": 51, "magnetic_order": "none"}, "run_times": {"this_property": ["Our DFT code, r²SCAN single point with Bader charges (5 atoms, 1,040 k-points): 17 s on 4 vCPUs (AMD EPYC)."]}}